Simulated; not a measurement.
{"formula": "CaMnFeP2", "space_group": "I-4m2", "property": "magnetic ground state among collinear orders", "method": {"name": "r²SCAN", "program": "dft", "known_error": "On metals of V to Ni other than oxides and halides in our tests, it told rightly whether a magnet has a net moment or is an antiferromagnet in 82 of 96, made strong magnets' net moments 14% too large on average, and gave moments to 13 of 22 that have no magnetic order. Its competing phases and elements may have used any of our builds. Put on one zero, their energies agreed within 0.13 meV per atom in nine of ten, but about one magnetic run in fifty ended in another state."}, "notes": ["The moments are spins alone, and a site's is that within a sphere whose radius is about 0.4 of its atom's shortest bond.", "The polarisation is averaged over about 0.1 eV.", "Moments that are too large can reverse the polarisation's sign, as they do in iron.", "r²SCAN puts the magnetic metals Cr, Fe and Co too low in energy beside many of their compounds, so one that has been made can seem unstable, most of all where that element is among its competing phases.", "In our tests r²SCAN made most magnetic metals' net moments too large, a few by over half. A weak moment can be several times too large, and even a large one may not be real."], "caution": "Some of these results are doubtful; see the notes after them.", "structure": {"cell": {"a": 3.873, "c": 11.173}, "sites": [["Ca", "2a", 0, 0, 0], ["Mn", "2c", 0, 0.5, 0.25], ["Fe", "2d", 0, 0.5, 0.75], ["P", "4e", 0, 0, 0.3636]], "relaxed_in": "r²SCAN", "starting_structure": "a calculated one from the Open Quantum Materials Database"}, "values": {"magnetic_order": "ferrimagnetic", "kind_of_order_is_decided_in_this_method": false, "net_moment_μB_per_formula_unit": 0.98, "magnetisation_T": 0.14, "site_moments_μB": {"Mn": 3.17, "Fe": -2.31, "P": -0.05}, "spin_polarisation_at_fermi_level_percent": 66, "list_of_orders": [{"order": "the ground state's order (spins opposed in all of the Fe–Mn pairs at 2.74 Å, none of the Mn–Mn pairs at 3.87 Å and all of the Fe–Mn pairs at 5.59 Å)", "energy_meV_per_magnetic_atom": 0}, {"order": "spins opposed in half of the Fe–Mn pairs at 2.74 Å, none of the Mn–Mn pairs at 3.87 Å and half of the Fe–Mn pairs at 5.59 Å", "energy_meV_per_magnetic_atom": 39}, {"order": "spins opposed in all of the Fe–Mn pairs at 2.74 Å, none of the Mn–Mn pairs at 3.87 Å and none of the Fe–Mn pairs at 5.59 Å", "energy_meV_per_magnetic_atom": 51}]}, "ground_state": {"method": "r²SCAN", "program": "dft", "energy_above_hull_meV_per_atom": 84}, "notes_on_the_results": {"notes": ["By their coarse meshes of k-points, the list's energies can be several meV off.", "The magnetic order is undecided, since the lowest states are too close to rank with confidence. One of them has opposed spins and no net moment, and the values are for another. Spins are opposed in all of the Fe–Mn pairs at 2.74 Å and in none of the Fe–Fe pairs at 3.87 Å.", "This is the lowest state found from 20 collinear starts. The list's distances and energies, per Mn or Fe atom, are from rougher runs with fewer k-points, on the structure relaxed from parallel spins. Some spins of a parallel start turned over by themselves, so there is no relaxed parallel state to compare with. The list leaves out further states, from +52 up."]}}